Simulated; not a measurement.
{"formula": "K2CeYSe4", "space_group": "P2/m", "property": "orbital make-up of the electronic states", "method": {"name": "r²SCAN+rVV10, with Löwdin's projections of the states", "program": "our DFT code", "known_error": "In our tests on 61 crystals, our DFT code and VASP agreed within 0.05 eV on a centre and 1 point on a share nine times in ten, but another choice of orbitals often changes a share by 10 to 60% of itself, and typically moves a centre by 0.1 eV, or by 0.3 for an early metal's d and 0.7 for a metal's p."}, "notes": ["Our DFT code projects the states on free atoms' orbitals, made orthogonal by Löwdin's method, and our own script averages over energy, so counts and shares are approximate.", "A shell's centre is the mean energy of the middle 80% of its filled states, over all its element's atoms, and its marks are the means around their 10% and 90% points. Its count includes its share of the bonds, so a formally empty shell has one too.", "Energies are from the valence-band top, and states are counted down to −12 eV, or −17 for K 3p, Ce 5d, Y 4d and Se 4p. A shell may have gaps between its marks, so its centre is a mean and needn't be a level. Weight in a distant band can pull a mark far out, and the centre too.", "The shares of the highest filled and the lowest empty state are means over any states that are degenerate with them. Those within 0.3 eV can differ, since a flatter band nearby can outweigh that state.", "The rest of the states lies in shells that aren't named, such as most elements' outer s, or in no orbital, as between the atoms. Most metals' empty p shells aren't projected on, so their neighbours' counts and shares take in part of that weight.", "The d shells of Ce and Y are wide enough to take in part of the neighbours' states, so their weight in the filled states can be too high.", "These states are calculated without spin–orbit coupling, which would split Ce 4f and Se 4p.", "The remaining notes are on the crystal's structure and ground state.", "r²SCAN leaves the 4f electron of trivalent Ce at the Fermi level, which can make an insulator a metal. A partly filled 4f shell has several states in r²SCAN, and a calculation can end in one that is up to 0.1 eV per atom above the lowest.", "r²SCAN+rVV10 can choose the wrong magnetic order, or give one to a crystal that really has none."], "caution": "The crystal's structure or ground state is in some doubt; see the notes after the results.", "values": {"filled_shells": {"K 3p": {"electrons_per_atom": 6.0, "centre_eV": -14.47, "lower_mark_eV": -14.6, "upper_mark_eV": -14.2}, "Ce 5d": {"electrons_per_atom": 1.7, "centre_eV": null, "lower_mark_eV": null, "upper_mark_eV": -2.5}, "Ce 4f": {"electrons_per_atom": 1.2, "centre_eV": -0.27, "lower_mark_eV": -2.2, "upper_mark_eV": 0.0}, "Y 4d": {"electrons_per_atom": 1.7, "centre_eV": null, "lower_mark_eV": null, "upper_mark_eV": -2.5}, "Se 4p": {"electrons_per_atom": 4.9, "centre_eV": -2.83, "lower_mark_eV": -3.8, "upper_mark_eV": -2.0}}, "shares_within_0.3_eV_of_the_valence_band_top_percent": {"Ce 4f": 99}, "shares_within_0.3_eV_of_the_conduction_band_bottom_percent": {"Ce 4f": 81, "Y 4d": 7, "Ce 5d": 7, "Se 4p": 2, "the rest": 3}, "shares_of_the_highest_filled_state_percent": {"Ce 4f": 100}, "shares_of_the_lowest_empty_state_percent": {"Y 4d": 43, "Ce 5d": 36, "Se 4p": 7, "the rest": 14}, "other_spins_edge_below_the_valence_band_top_eV": 1.51, "other_spins_edge_above_the_conduction_band_bottom_eV": 0.08, "top_and_bottom_have_opposite_spins": false}, "structure": {"cell": {"a": 7.403, "b": 4.272, "c": 7.942, "beta": 108.06}, "sites": [["K", "1a", 0, 0, 0], ["K", "1e", 0.5, 0.5, 0], ["Ce", "1f", 0, 0.5, 0.5], ["Y", "1g", 0.5, 0, 0.5], ["Se", "2m", 0.2462, 0, 0.7125], ["Se", "2n", 0.2716, 0.5, 0.2909]], "relaxed_in": "r²SCAN+rVV10", "starting_structure": "a calculated one from the Alexandria database"}, "ground_state": {"method": "r²SCAN+rVV10", "program": "our DFT code", "energy_above_hull_meV_per_atom": 6, "magnetic_order": "ferromagnetic", "kind_of_order_is_decided_in_this_method": false}, "notes_on_the_results": {"notes": ["Part of Ce 5d lies far down, among the s bands, which pull its lower mark down to −11.9 eV, and can pull its centre too, which comes out at −3.95 eV, so neither is given as a value.", "Part of Y 4d lies far down, among the s bands, which pull its lower mark down to −11.4 eV, and can pull its centre too, which comes out at −3.80 eV, so neither is given as a value.", "The highest energy at which K 3p holds most of the states is −14.24 eV, and the next band begins 0.80 eV above that.", "The remaining notes are on the crystal's structure and ground state.", "The magnetic order is undecided, since the lowest states are too close to rank with confidence.", "The gap depends on the order: in r²SCAN+rVV10 and on the same k-points, another state, with opposed spins and no net moment, has a gap that is 0.07 eV wider.", "Beside the open 4f shell of trivalent Ce, the gap in r²SCAN+rVV10 usually opens at the 4f levels, and one of this size was typically a third of HSE06's in our tests."]}, "run_times": {"this_property": ["Our DFT code, r²SCAN+rVV10 single point with density of states (8 atoms, 112 k-points, 832-point k-mesh for the density of states, spin-polarised): 43 s on 16 vCPUs (AMD EPYC)."]}}